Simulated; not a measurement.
{"material": "amorphous Sc₂Ti₂O₇ on GaN", "family": "amorphous insulators on GaN and silicon carbide", "design": {"channel": "GaN", "host": "Ti", "guest": "Sc", "share": 0.5, "nitrogen": 0}, "what": "band alignment of amorphous Sc₂Ti₂O₇ on GaN(0001)", "method": "The line-up is the mean of 10 stacks in r²SCAN, and the insulator's edges are the median of 6 vibrating cells in dielectric-dependent PBE0. All were quenched with the learned potential PET-MAD. The channel's edges are HSE06's, with spin–orbit coupling. The code is our DFT code, but for the channel's lattice and spin–orbit shift and the permittivity, which are VASP's. The interfaces are abrupt, with no interlayer. A stack has a gap if r²SCAN gives it over 0.3 eV at its one k-point. The others are averaged in, and the barriers are unsound if they are the majority. The optical permittivity is from r²SCAN in VASP.", "check_against_measurements": {"summary": "Barriers for holes were compared with 18 photoemission values from three groups, mostly of simple oxides on GaN. A change of insulator within one group's values was 0.63 eV off, against 1.03 eV for predicting no change, but among the metal oxides alone it was hardly better than predicting no change. Barriers for electrons failed the same check (1.6 eV off, no better than no change), and oxynitrides, the interface's own dipole and the other properties are unchecked.", "properties": {"barrier for holes": {"bar": "missed, with an error in a change of 0.63 eV, where 0.5 was allowed and predicting no change gives 1.03", "least_change_taken_as_resolved": "0.65 eV"}}, "failed": {"barrier for electrons": "an error in a change of 1.63 eV, against a bar of 0.50 and 1.60 for predicting no change"}}, "known_limit": "Against 12 measured cases on GaN and SiC, ten of this method's conduction edges were within about 0.8 eV, as often high as low. MgO's was about 3 eV too low, and that of an oxide of Al and Ti 1.5 eV too high. So a change in the barrier for electrons between insulators was no better than predicting none.", "caveats": ["By our own rule, a cell is partly crystallised if its cations' strongest Bragg peak is over half a perfect crystal's. Glassy ones have 0.15 to 0.4 of it, and some lie between.", "The hybrid's gaps of these glasses can miss those of real films by about 2 eV either way. Silica's is 9.9 eV against a measured 8.9 (Afanas'ev and Stesmans, 2000), and MgO's barriers on GaN are 2.3 eV for holes and 0.1 for electrons, against a measured 1.2 and 2.8 (Supardan and colleagues, 2019)."], "against_photoemission": "This very pair wasn't compared. In the check's TiO₂ on GaN, the insulator's conduction edge over the channel's valence edge is 0.53 eV above one group's measured value, and the barrier for holes is 0.34 eV above one group's measured value. This design may miss by another amount.", "percent_of_stacks_with_a_gap": 100.0, "channel_gap_ev": 3.154, "values": {"electron_barrier_ev": 0.964, "hole_barrier_ev": 0.967, "insulator_gap_ev": 5.085, "density_g_cm3": 3.441, "optical_permittivity": 4.305}, "standard_errors_of_sampling": {"electron_barrier_ev": 0.131, "hole_barrier_ev": 0.092, "insulator_gap_ev": 0.106, "density_g_cm3": 0.066, "optical_permittivity": 0.08}, "partly_crystallised_but_counted_with_the_rest": {"stacks": "0 of 10", "cells_of_the_glass": "0 of 6"}, "definitions": "The barrier for holes is the channel's valence edge less the insulator's, and that for electrons is the insulator's conduction edge less the channel's. By our own rule, the glass's valence edge passes over one filled level for every 20 anions, which in oxides usually puts it 0.2 to 0.7 eV under the highest, and with nitrogen can put it further. Its conduction edge passes over up to as many empty levels that are spread over fewer than ten atoms.", "run_times": ["r²SCAN and HSE06 on the channel's crystal in our DFT code (4 atoms): 11 s on 16 vCPUs (Intel Xeon).", "melt, quench and vibrations of the glass with PET-MAD, 6 runs (110 atoms): 2,311 to 3,301 s each on 4 vCPUs (AMD EPYC).", "r²SCAN relaxation of the glass in our DFT code, 6 runs (110 atoms): 186 to 826 s each on 16 vCPUs (AMD EPYC, Intel Xeon).", "levels of the glass in our DFT code, once with HSE06 and twice with dielectric-dependent PBE0, 6 runs (110 atoms): 238 to 871 s each on 16 vCPUs (AMD EPYC, Intel Xeon).", "melt and quench of the insulator on the channel with PET-MAD, 10 runs (287 atoms): 750 to 1,687 s each on 16 vCPUs (AMD EPYC, Intel Xeon).", "r²SCAN relaxation of the stack in our DFT code, 10 runs (377 atoms): 358 to 1,179 s each on 16 vCPUs (AMD EPYC, Intel Xeon)."]}